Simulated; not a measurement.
{"formula": "Ca3P2S8", "space_group": "P-3m1", "property": "refractive index and optical absorption", "method": {"name": "r²SCAN by independent particles, moved to HSE06's gap, without excitons, local fields, phonons or spin–orbit coupling", "program": "dft", "known_error": "In our tests on 54 crystals with direct gaps over 1.2 eV, it missed the refractive index measured below the gap by 3% on average, while Abbe numbers were about a quarter too high, and absorption near the edge was often only half the measured."}, "notes": ["The onsets share the error of HSE06's gap. In our tests on 150 semiconductors to which it gave 1 to 4 eV, HSE06 missed the measured gap by 0.3 eV on average, and was up to about 1 eV too narrow in ionic ones.", "The remaining notes are on the crystal's structure and ground state.", "The gap in r²SCAN is typically 20 to 30% too narrow, by our tests."], "values": {"refractive_index_at_long_wavelengths": 2.3, "electronic_permittivity": 5.28, "refractive_index_at_589_nm": 2.4, "refractive_index_at_589_nm_by_polarisation": {"across c": 2.39, "along c": 2.44}, "birefringence_at_long_wavelengths": 0.056, "birefringence_at_589_nm": 0.055, "abbe_number": null, "onset_of_direct_absorption_at_1_per_μm_eV": 3.44, "onset_above_band_gap_eV": 1.05, "onset_of_direct_absorption_at_10_per_μm_eV": 4.15, "direct_absorption_at_589_nm_per_μm": 0, "efficiency_of_an_ideal_solar_cell_0.5_μm_thick_by_direct_absorption_percent": 1.6}, "structure": {"cell": {"a": 6.496, "c": 7.945}, "sites": [["Ca", "1a", 0, 0, 0], ["Ca", "2d", "1/3", "2/3", 0.3892], ["P", "2d", "1/3", "2/3", 0.7971], ["S", "2d", "1/3", "2/3", 0.0472], ["S", "6i", 0.1672, 0.8328, 0.6949]], "relaxed_in": "r²SCAN", "starting_structure": "a guess, made by putting other elements into another crystal's structure, and relaxing or resizing it with learned potentials"}, "ground_state": {"method": "r²SCAN", "program": "dft", "energy_above_hull_meV_per_atom": 125, "magnetic_order": "none"}, "notes_on_the_results": {"notes": ["Every transition is moved up by 0.64 eV, which makes the least direct gap 2.41 eV, as in HSE06. The band gap in HSE06 is 2.39 eV, and without phonons nothing is absorbed between the two.", "The transition across r²SCAN's least direct gap, at A, is forbidden or nearly so: its Kane energy 2|p|²/m is under 0.01 eV. The first transition at that point whose mean Kane energy is 1 eV or more lies 1.93 eV higher.", "Direct absorption that is under 1 per μm, but can still matter in a thick piece, begins at the least direct gap of 2.41 eV.", "Some polarisation reaches 1 per μm at 3.40 eV, and at 3.53 eV all of them do, a spread of 0.13 eV. By axis, it is first reached at 3.40 eV across c and 3.53 eV along c.", "Up to 9 eV, the mean ε₂, smoothed by 0.1 eV, has peaks of 8.0 at 6.5 eV and 6.9 at 8.5 eV.", "The mean index rises by 0.0851 from 656 to 486 nm, for an Abbe number of 16.5, which doesn't count, since the crystal absorbs at or near those wavelengths.", "Sunlight (AM1.5G) offers 7.7 mA/cm² above the band gap of 2.39 eV, of which a film 500 nm thick on a mirror, with no reflection at its front, absorbs 0.9. With only the radiative loss of a perfect absorber with that gap, a film's efficiency would be 1.6%."]}, "run_times": {"this_property": ["HSE06 single point with band energies (13 atoms, 36 k-points, bands at 3 k-points): 18 s on 16 vCPUs (AMD EPYC).", "r²SCAN single point with independent-particle optics (13 atoms, 72 k-points, 114 bands, k·p interpolation between the k-points): 53 s on 4 vCPUs (AMD EPYC).", "r²SCAN single point with independent-particle optics (13 atoms, 72 k-points, 1 k-point for the optics, 37 empty bands): 16 s on 4 vCPUs (AMD EPYC).", "Together these used 9.4 vCPU-minutes."]}}